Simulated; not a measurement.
{"formula": "Zr2IrAl8", "space_group": "P4/mmm", "property": "orbital make-up of the electronic states", "method": {"name": "r²SCAN, with Löwdin's projections of the states", "program": "our DFT code", "known_error": "In our tests on 61 crystals, our DFT code and VASP agreed within 0.05 eV on a centre and 1 point on a share nine times in ten, but another choice of orbitals often changes a share by 10 to 60% of itself, and typically moves a centre by 0.1 eV, or by 0.3 for an early metal's d and 0.7 for a metal's p."}, "notes": ["Our DFT code projects the states on free atoms' orbitals, made orthogonal by Löwdin's method, and our own script averages over energy, so counts and shares are approximate.", "A shell's centre is the mean energy of the middle 80% of its filled states, over all its element's atoms, and its marks are the means around their 10% and 90% points. Its count includes its share of the bonds, so a formally empty shell has one too.", "Energies are from the Fermi level, and states are counted down to −12 eV, or −17 for Zr 4d and Al 3p. A shell may have gaps between its marks, so its centre is a mean and needn't be a level. Weight in a distant band can pull a mark far out, and the centre too.", "Densities of states are of both spins, and are converged to about 5%, except beside narrow peaks and in dips. Those at the Fermi level are averaged over about 0.1 eV, so beside a steep edge they take in its tail.", "The rest of the states lies in shells that aren't named, such as most elements' outer s, or in no orbital, as between the atoms. Most metals' empty p shells aren't projected on, so their neighbours' counts and shares take in part of that weight.", "These states are calculated without spin–orbit coupling, which would split Ir 5d."], "structure": {"cell": {"a": 4.159, "c": 10.845}, "sites": [["Zr", "2g", 0, 0, 0.3138], ["Ir", "1a", 0, 0, 0], ["Al", "2e", 0, 0.5, 0.5], ["Al", "2h", 0.5, 0.5, 0.3102], ["Al", "4i", 0, 0.5, 0.1259]], "relaxed_in": "r²SCAN", "starting_structure": "a calculated one from the Alexandria database"}, "values": {"filled_shells": {"Zr 4d": {"electrons_per_atom": 3.5, "centre_eV": -2.71, "lower_mark_eV": -5.9, "upper_mark_eV": -0.6}, "Ir 5d": {"electrons_per_atom": 8.3, "centre_eV": -4.07, "lower_mark_eV": -5.9, "upper_mark_eV": -2.0}, "Al 3p": {"electrons_per_atom": 2.1, "centre_eV": -4.03, "lower_mark_eV": -8.0, "upper_mark_eV": -1.2}}, "states_at_the_fermi_level_per_eV_per_atom": 0.33, "mean_states_per_eV_per_atom_in_ranges_from_the_fermi_level": {"−1.5 to 0 eV": 0.28, "−0.3 to 0 eV": 0.3, "0 to 0.3 eV": 0.36, "0 to 1.5 eV": 0.43}, "shares_at_the_fermi_level_percent": {"Al 3p": 42, "Zr 4d": 35, "Ir 5d": 6, "the rest": 17}, "states_at_the_fermi_level_per_eV_per_atom_of_its_element": {"Zr 4d": 0.64, "Ir 5d": 0.21, "Al 3p": 0.19}}, "ground_state": {"method": "r²SCAN", "program": "our DFT code", "energy_above_hull_meV_per_atom": 19, "magnetic_order": "none"}, "notes_on_the_results": {"notes": ["Within 1.5 eV of the Fermi level the density of states, per eV and atom and averaged over about 0.1 eV, is highest (0.65) at the upper end of that range. Within 1.5 eV of the Fermi level it is lowest (0.25) at −1.10 eV."]}, "run_times": {"this_property": ["Our DFT code, r²SCAN single point with density of states (11 atoms, 324 k-points, 1,536-point k-mesh for the density of states): 15 s on 16 vCPUs (AMD EPYC)."]}}